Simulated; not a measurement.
{"formula": "KBa4Sb3O12", "space_group": "Im-3m", "property": "spin–orbit splittings at the band edges", "method": {"name": "r²SCAN with spin–orbit coupling", "program": "dft", "known_error": "In our tests on 11 semiconductors with no atom heavier than tellurium, r²SCAN's split-off energies were typically 5% under the measured ones (in Carrier and Wei, arXiv:cond-mat/0403409), while its gaps are usually too narrow, and its spin splittings have had only one test against measurement (Sakano et al., arXiv:1205.3005)."}, "notes": ["The bands, and so the gap, were made self-consistent with spin–orbit coupling, with no atom moved.", "The crystal has an inversion, which with time reversal keeps every level twofold, so no band's spins are split.", "The remaining notes are on the crystal's structure and ground state.", "The gap in r²SCAN is typically 20 to 30% too narrow, by our tests."], "values": {"r²SCAN_gap_without_the_coupling_eV": 2.89, "r²SCAN_gap_with_the_coupling_eV": 2.9, "valence_top_at": "H", "conduction_bottom_at": "Γ", "valence_split_off_energy_eV": 0.018, "valence_spin_splitting_meV": 0, "valence_spin_splitting_coefficient_α_eV_Å": 0, "conduction_spin_splitting_meV": 0, "conduction_spin_splitting_coefficient_α_eV_Å": 0}, "structure": {"cell": {"a": 8.437}, "sites": [["K", "2a", 0, 0, 0], ["Ba", "8c", 0.25, 0.25, 0.25], ["Sb", "6b", 0, 0.5, 0.5], ["O", "12d", 0.25, 0, 0.5], ["O", "12e", 0.279, 0, 0]], "relaxed_in": "r²SCAN", "starting_structure": "a calculated one from the Alexandria database"}, "ground_state": {"method": "r²SCAN", "program": "dft", "energy_above_hull_meV_per_atom": 14, "magnetic_order": "none"}, "notes_on_the_results": {"notes": ["Without the coupling, the valence edge at H is a threefold level. With it, the edge there is fourfold, counting spins, and a twofold level lies 18 meV lower, which is the split-off energy.", "Without the coupling, the conduction edge isn't a threefold level that lies clear of the other bands, so it gets no split-off energy."]}, "run_times": {"this_property": ["r²SCAN+SOC single point with band energies (20 atoms, 32 k-points, with a search for the band edges over many further k-points): 15 s on 16 vCPUs (Intel Xeon)."]}}